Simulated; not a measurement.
{"formula": "TlHCl2", "space_group": "I4/mcm", "property": "effective masses", "method": {"name": "r²SCAN+rVV10 without spin–orbit coupling or phonons, as the bare bands' conductivity masses, averaged over each edge's carriers at 300 K", "program": "The DFT code and BoltzTraP2 26.3.1", "known_error": "Without spin–orbit coupling, masses in compounds of Tl, Pb, Bi, Po or At can be far off, and in our tests on two lead chalcogenides were about four times the measured ones or more."}, "notes": ["A carrier's mass is the harmonic mean over directions.", "The distance to the next band is the least at one k-point, among the states within 0.1 eV of the edge.", "Spin–orbit coupling on its heavy atoms can change the masses markedly.", "Coordinates of k are in the reciprocal axes of the conventional cell.", "The remaining notes are on the crystal's structure and ground state.", "Without spin–orbit coupling, the gap in r²SCAN+rVV10 of a halide of Tl or Pb is typically about 10% too narrow.", "With spin–orbit coupling a gap in r²SCAN+rVV10 is usually too narrow, so it needn't be nearer the real one than the gap without."], "structure": {"cell": {"a": 7.031, "c": 7.66}, "sites": [["Tl", "4a", 0, 0, 0.25], ["H", "4d", 0, 0.5, 0], ["Cl", "8h", 0.1563, 0.6563, 0]], "relaxed_in": "r²SCAN+rVV10", "starting_structure": "a calculated one, made by putting other elements into a structure from the Materials Project or the Crystallography Open Database and relaxing it with the learned potential PET-OMat"}, "values": {"electron_mass_mₑ": 0.37, "electron_masses_by_direction_mₑ": {"in the ab plane": 0.5, "along c": 0.25}, "electron_density_of_states_mass_mₑ": 0.38, "effective_density_of_conduction_states_at_300_K_per_cm3": 5.9e+18, "conduction_bottom_at": "zone-boundary point k = (0, 0, 1)", "distance_to_the_next_conduction_band_eV": 1.62, "hole_mass_mₑ": 0.69, "hole_masses_by_direction_mₑ": {"in the ab plane": 0.7, "along c": 0.69}, "hole_density_of_states_mass_mₑ": 0.68, "effective_density_of_valence_states_at_300_K_per_cm3": 1.4e+19, "valence_top_at": "zone-boundary point k = (0, 0, 1)", "distance_to_the_next_valence_band_eV": 0.48}, "ground_state": {"method": "r²SCAN+rVV10", "program": "dft", "energy_above_hull_meV_per_atom": 0, "magnetic_order": "none"}, "run_times": {"this_property": ["r²SCAN+rVV10 single point with band energies, 4 runs (8 atoms, 75 k-points): from 6 s (bands at 40 k-points) to 12 s (bands at 93 k-points) on 4 vCPUs (AMD EPYC), summing to 34 s.", "r²SCAN+rVV10 single point with band energies, 2 runs (8 atoms, 75 k-points, bands at 320 k-points): 7 s each on 16 vCPUs (AMD EPYC).", "BoltzTraP2, band interpolation and Boltzmann transport (8 atoms, 2 bands, 248 irreducible k-points): 7 s on 4 vCPUs (Intel Xeon).", "Together these used 6.5 vCPU-minutes."]}}